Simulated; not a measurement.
{"formula": "C14H15NO5", "space_group": "P-1", "property": "relaxed structure and formation energy", "method": {"name": "r²SCAN+rVV10", "program": "dft", "known_error": "On molecular and organic crystals with hydrogen in our tests, none with a Hubbard U, it put 14 formation energies 0.1 eV per atom below their measured enthalpies, and made volumes 5% too small, on average. Its competing phases and elements may have used any of our builds. Put on one zero, their energies agreed within 0.13 meV per atom in nine of ten, but about one magnetic run in fifty ended in another state."}, "notes": ["The hull is built from a list of measured and predicted phases of these elements, in the same method. Most of those were relaxed by a learned potential and then loosely by DFT, which in a few left the potential's cell as it was.", "The formation energy leaves out zero-point energy, which matters with so much hydrogen, and in our tests those of compounds rich in N–H bonds lay 0.06 to 0.19 eV per atom below their measured enthalpies.", "The cohesive energy is relative to free atoms, and not to free molecules.", "An organic compound can lie far above the hull and still keep, since its bonds change only over high barriers.", "The groups are judged by their atoms' distances, and leave out bonds to metals.", "A label such as C1 counts that element's sites, in the structure's order.", "The formation energy is relative to graphite, H₂ molecules, O₂ molecules and N₂ molecules.", "Our list of phases has no other structure of this formula, so none was compared.", "In a crystal of molecules, the gap in r²SCAN+rVV10 was typically 35 to 45% narrower than by G₀W₀ in our tests."], "values": {"formation_energy_eV_per_atom": -0.317, "energy_above_hull_meV_per_atom": 202, "cohesive_energy_eV_per_atom": 4.95, "band_gap_eV": 3.36, "gap_is_direct": false, "least_direct_gap_eV": 3.41, "density_g_per_cm3": 1.49, "volume_Å3_per_atom": 8.85, "magnetic_order": "none", "covalent_groups_of_non_metals_per_formula_unit": {"C14H15NO5": 1}, "dimensions_of_bonding": 0, "is_polar": false, "nearest_neighbours_Å": {"H–N": 1.03, "C–H": 1.08, "C–O": 1.21, "C–C": 1.39}, "neighbours": {"C1, C3, C5, C8 and C10": "1 H at 1.08 Å and 2 C at 1.39 to 1.40 Å (C–C–C 119 to 121°)", "C2": "2 O at 1.21 and 1.37 Å and 1 C at 1.45 Å", "C4 and C13": "3 H at 1.09 Å and 1 C at 1.50 to 1.51 Å", "C6": "2 O at 1.43 and 1.44 Å and 2 C at 1.50 and 1.51 Å", "C7": "3 C (1 at 1.43, 1 at 1.44 and 1 at 1.45 Å)", "C9": "2 O at 1.23 and 1.35 Å and 1 C at 1.44 Å", "C11": "2 C at 1.40 Å and 1 N at 1.41 Å", "C12": "3 H at 1.09 Å and 1 O at 1.45 Å", "C14": "1 O at 1.31 Å, 1 N at 1.33 Å and 1 C at 1.43 Å", "H1, H2, H3, H4, H5, H6, H7, H8, H9, H10, H11, H12, H13 and H15": "1 C at 1.08 to 1.09 Å", "H14": "1 N at 1.03 Å, facing 1 O at 1.79 Å (N–H···O 137°)", "O1, O3 and O5": "2 C at 1.31 to 1.45 Å (118 to 121° apart)", "O2 and O4": "1 C at 1.21 to 1.23 Å", "N": "1 H at 1.03 Å and 2 C at 1.33 and 1.41 Å (C–N–C 130°)"}, "lowest_mixture_of_other_formulas": [{"formula": "C", "share_of_atoms": 0.386}, {"formula": "H2O", "space_group": "R-3", "share_of_atoms": 0.343, "formation_energy_eV_per_atom": -1.067, "structure_is_from": "the Materials Project"}, {"formula": "NH3·H2O", "space_group": "Pbca", "share_of_atoms": 0.2, "formation_energy_eV_per_atom": -0.675}, {"formula": "CH4", "space_group": "I-43m", "share_of_atoms": 0.071, "formation_energy_eV_per_atom": -0.258, "structure_is_from": "the Materials Project"}], "energy_above_that_mixture_meV_per_atom": 202}, "structure": {"cell": {"a": 6.031, "b": 9.19, "c": 11.851, "alpha": 95.25, "beta": 102.2, "gamma": 102.87}, "sites": [["C", "2i", 0.0065, 0.1014, 0.1358], ["C", "2i", 0.0698, 0.3117, 0.8312], ["C", "2i", 0.0731, 0.9463, 0.6471], ["C", "2i", 0.0812, 0.5719, 0.6932], ["C", "2i", 0.148, 0.1278, 0.3442], ["C", "2i", 0.175, 0.4345, 0.6736], ["C", "2i", 0.1599, 0.7469, 0.2463], ["C", "2i", 0.1886, 0.1508, 0.2351], ["C", "2i", 0.1818, 0.7602, 0.3705], ["C", "2i", 0.2151, 0.975, 0.8564], ["C", "2i", 0.2544, 1.0011, 0.7472], ["C", "2i", 0.2886, 0.6409, 0.0299], ["C", "2i", 0.3847, 0.4661, 0.6216], ["C", "2i", 0.3525, 0.8194, 0.2027], ["H", "2i", 0.0355, 0.1241, 0.0514], ["H", "2i", 0.0349, 0.6146, 0.6109], ["H", "2i", 0.0722, 0.4542, 0.2705], ["H", "2i", 0.1102, 0.9608, 0.5628], ["H", "2i", 0.1332, 0.6367, -0.0375], ["H", "2i", 0.2153, 0.6606, 0.7539], ["H", "2i", 0.2886, 0.1666, 0.4222], ["H", "2i", 0.3536, 1.0141, 0.9345], ["H", "2i", 0.3617, 0.207, 0.227], ["H", "2i", 0.3407, 0.5145, 0.5417], ["H", "2i", 0.4336, 0.6229, 0.994], ["H", "2i", 0.2494, 0.5585, 0.0877], ["H", "2i", 0.436, 0.3619, 0.6019], ["H", "2i", 0.4912, 0.0591, 0.644], ["H", "2i", 0.5297, 0.5472, 0.6826], ["O", "2i", -0.0006, 0.6824, 0.4081], ["O", "2i", 0.128, 0.3004, 0.9339], ["O", "2i", 0.2437, 0.3783, 0.7804], ["O", "2i", 0.3488, 0.8376, 0.4466], ["O", "2i", 0.3708, 0.7917, 0.0947], ["N", "2i", 0.471, 0.0753, 0.7278]], "relaxed_in": "r²SCAN+rVV10", "before_relaxation": {"source": "a measured one from the Crystallography Open Database", "space_group": "P-1", "cell": {"a": 6.215, "b": 9.546, "c": 12.059, "alpha": 96.94, "beta": 99.55, "gamma": 105.44}, "sites": [["C", "2i", 0.009, 0.1111, 0.1355], ["C", "2i", 0.0408, 0.3094, 0.8217], ["C", "2i", 0.0592, 0.9495, 0.6544], ["C", "2i", 0.0746, 0.5653, 0.6932], ["C", "2i", 0.1571, 0.1235, 0.3322], ["C", "2i", 0.1572, 0.4323, 0.6699], ["C", "2i", 0.1814, 0.7502, 0.2527], ["C", "2i", 0.1887, 0.1521, 0.2268], ["C", "2i", 0.1981, 0.7624, 0.374], ["C", "2i", 0.207, 0.9627, 0.8512], ["C", "2i", 0.2399, 0.9949, 0.7462], ["C", "2i", 0.3189, 0.6477, 0.0393], ["C", "2i", 0.365, 0.4617, 0.6182], ["C", "2i", 0.3716, 0.8246, 0.2107], ["H", "2i", 0.0318, 0.1328, 0.0645], ["H", "2i", 0.0374, 0.5999, 0.623], ["H", "2i", 0.0586, 0.4611, 0.2744], ["H", "2i", 0.0822, 0.9679, 0.5826], ["H", "2i", 0.1586, 0.6058, 0.0352], ["H", "2i", 0.1923, 0.6419, 0.7458], ["H", "2i", 0.2795, 0.1528, 0.3943], ["H", "2i", 0.3295, 0.9904, 0.9133], ["H", "2i", 0.3339, 0.1999, 0.2171], ["H", "2i", 0.3338, 0.4987, 0.5486], ["H", "2i", 0.3472, 0.6492, 0.9635], ["H", "2i", 0.4018, 0.5892, 0.0771], ["H", "2i", 0.4044, 0.3718, 0.6022], ["H", "2i", 0.465, 0.058, 0.646], ["H", "2i", 0.4898, 0.5335, 0.6707], ["O", "2i", 0.0152, 0.683, 0.4111], ["O", "2i", 0.0929, 0.2998, 0.9211], ["O", "2i", 0.215, 0.3777, 0.7725], ["O", "2i", 0.3584, 0.8394, 0.4488], ["O", "2i", 0.3936, 0.7983, 0.1034], ["N", "2i", 0.4561, 0.0698, 0.7232]]}}, "measured": ["The calculation began from the structure of COD 7213528 (Bernhardt et al., Journal of the Chemical Society, Perkin Transactions 2, 2002, doi:10.1039/b109624a)."], "notes_on_the_results": {"notes": ["DFT reaches this structure both by itself and after a learned potential has taken the relaxation's first steps. No distortion of lower symmetry was looked for, except any that an order of spins or orbitals brings, so the crystal may be unstable against one.", "Its volume ends 8% smaller than in the measured structure from which it began. The calculation leaves out thermal and zero-point expansion.", "The strongest bonds, judged by their lengths, form separate C₁₄H₁₅O₅N groups, and the shortest contact between those is H–H at 2.07 Å. Between atoms other than H it is C–O at 3.09 Å.", "No moments survive from a start with parallel spins.", "The band gap is indirect, from the zone-boundary point k = (0, 0, 0.5) to the zone-boundary point k = (−0.5, 0.5, 0.5). The least direct gap lies at a point near k = (0, 0.13, −0.47). Here k is in the reciprocal axes of the conventional cell."]}, "run_times": {"relaxation_and_ground_state": ["The learned potential PET-MAD, first guess at the structure, which DFT may not use (70 atoms): 36 s on 4 vCPUs (Intel Xeon).", "r²SCAN+rVV10 single point, 2 runs (70 atoms, 16 k-points, spin-polarised): 7 to 33 s each on 16 vCPUs.", "r²SCAN+rVV10 relaxation, 5 runs (70 atoms): from 15 s (12 k-points, 2 steps) to 57 s (16 k-points, 14 steps) on 16 vCPUs (Intel Xeon), summing to 3.0 min.", "r²SCAN+rVV10 single point with band energies, 3 runs (70 atoms, 16 k-points): from 21 s (bands at 15 k-points) to 47 s (bands at 111 k-points) on 16 vCPUs (Intel Xeon), summing to 1.7 min.", "Together these used 90 vCPU-minutes."]}}